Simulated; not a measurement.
{"property": "migration barrier, by several methods", "host": "SnO", "host_structure": "tetragonal", "defect": "interstitial Cl", "charge": -1, "unpaired_electrons": 0, "definition": "The highest point of the lowest path that was found on which the guest can travel without end in at least one direction, counted from the defect's lowest form (a form is a relaxed local minimum), at a fixed charge and spin. As for diffusion in equilibrium, the path needn't pass through that form, though a guest that starts there has to get out of it first. The guest may take a host atom's site while that atom stays beside it (within 3.3 Å for the lowest form, unless the path has a lower one, and about 4.7 Å on the way, or 0.3 Å more in the larger cell). It leaves out the energy to form the defect, and any trapping at others. That path is r²SCAN's, for travel within the (0 0 1) plane. A rough first look in r²SCAN tried the charges +1 and −1. This one was taken as the usual ion. It needn't be the stable one at a given Fermi level.", "in_every_method": "The structures are r²SCAN's, in fixed supercells on the host's r²SCAN lattice, and the other methods' values are at those. A method shares the doubts of those that it builds on. There is no zero-point, thermal or spin–orbit term, and the two functionals have no added dispersion term. The values are for supercells with no spin polarisation, and a state with opposite moments on two parts of the defect can be lower. A charged cell has a uniform background, and no correction, which would nearly cancel in a barrier.", "check_against_measurements": "The only measured barriers of interstitials in oxides were of H, Li and He in TiO₂, SnO₂ and In₂O₃. The methods agreed far better with each other than with those. The search can miss a lower form or path, which no later method would mend, and a measured barrier can include trapping or be along a harder direction.", "methods": [{"method": "r²SCAN", "program": "dft", "how": "Plane-wave PAW DFT, on the host's r²SCAN lattice, with the supercell fixed and all atoms free. Forms were relaxed from many starts and joined by climbing-image elastic bands, in r²SCAN at 420 eV, in 64 sites with one mean-value k-point. The search then went on from its low forms and hops in 216 sites with one mean-value k-point. In all it took 87 relaxations and 83 bands in r²SCAN. r²SCAN's barrier is from single points on the deciding structures, at 520 eV with 2×2×2 k-points. Those runs were made earlier, and aren't among the times below.", "known_error": "It missed 5 measured barriers in oxides by 0.42 eV on average (at worst 1.16 too low).", "barrier_eV": 0.07}, {"method": "HSE06", "program": "dft", "how": "r²SCAN's value, plus the change from r²SCAN to HSE06 in self-consistent single points, in 64 sites at 520 eV with one mean-value k-point.", "known_error": "It missed 5 measured barriers in oxides by 0.44 eV on average (at worst 1.17 too low).", "barrier_eV": 0.08}, {"method": "RPA+ on r²SCAN's orbitals", "program": "dft", "how": "r²SCAN's value, plus the change from r²SCAN to exact exchange with random-phase correlation and a local short-range correction, evaluated once on r²SCAN's orbitals. That is for the whole cell of 64 sites at 500 eV, without the cores' correlation, at the one k-point (½, ½, 0).", "known_error": "It missed 5 measured barriers in oxides by 0.47 eV on average (at worst 1.16 too low). Another k-point moved its change by up to 0.24 eV in a test with a small gap, and by 0.03 or less in four others.", "barrier_eV": 0.08, "each_run_with_its_scf": ["16.8 minutes on 32 vCPUs, with 21 GiB", "16.8 minutes on 32 vCPUs, with 21 GiB"]}, {"method": "RPA+ on HSE06's orbitals", "program": "dft", "how": "HSE06's value, plus the change from HSE06 to exact exchange with random-phase correlation and a local short-range correction, evaluated once on HSE06's orbitals. That is for the whole cell of 64 sites at 500 eV, without the cores' correlation, at the one k-point (½, ½, 0).", "known_error": "It missed 5 measured barriers in oxides by 0.47 eV on average (at worst 1.16 too low). Other k-points moved its change by up to 0.05 eV in five hops in Si and Ge.", "barrier_eV": 0.09, "each_run_with_its_scf": ["23.0 minutes on 32 vCPUs, with 32 GiB", "22.4 minutes on 32 vCPUs, with 32 GiB"]}, {"method": "CCSD(T) embedded in RPA+", "program": "dft", "how": "The value in RPA+ on HSE06's orbitals, plus the change when coupled cluster with singles, doubles and perturbative triples replaces it for 48 electrons on and around 1 Cl, 2 Sn and 2 O, in the same cell and at the same k-point. It keeps about 8 to 11 virtual natural orbitals for each occupied one, with an MP2 correction for more. The rest of the crystal stays in RPA+.", "known_error": "It missed 5 measured barriers in oxides by 0.46 eV on average (at worst 1.13 too low). A larger region or more virtual orbitals moved it by up to 0.03 eV in five simple closed-shell hops.", "barrier_eV": 0.09, "each_run_with_its_scf_and_rpa": ["49.6 minutes on 32 vCPUs, with 34 GiB", "45.3 minutes on 32 vCPUs, with 34 GiB"]}], "warnings_in_those_runs": {"correlation_precision": "With these settings, the correlated method runs partly below double precision."}, "structures": {"about": "r²SCAN's places in the smaller cell, in Å, of the atoms near the change, at the minimum and then at the saddle, where like atoms are paired by nearness. The saddle needn't lie beside the minimum, so the arrows needn't show a single hop, and an atom's periodic image may be nearer to the guest than the place that is shown. A star marks CCSD(T)'s region.", "unit_cell_ang": [[3.808, 0.0, 0.0], [0.0, 3.808, 0.0], [0.0, 0.0, 4.94]], "supercell_ang": [[-7.615, 7.615, 0.0], [-7.615, -7.615, 0.0], [7.615, 0.0, 9.879]], "atoms": ["Cl* 0.00 0.00 0.00 → -0.51 0.45 0.37", "Sn* 0.85 -0.90 2.21 → 0.84 -0.86 2.07", "Sn* -1.70 1.64 -1.14 → -1.85 1.76 -1.32", "O* 0.32 1.62 -2.19 → 0.26 1.63 -2.18", "O* -1.65 -0.35 -2.20 → -1.69 -0.31 -2.20", "O -1.26 -0.71 2.92 → -1.27 -0.73 2.92", "O 0.67 1.21 2.93 → 0.68 1.22 2.94", "Sn 2.33 1.48 -1.00 → 2.24 1.47 -0.97", "Sn -1.50 -2.36 -1.01 → -1.51 -2.31 -0.99", "O 2.25 -0.35 -2.22 → 2.19 -0.34 -2.19", "O 0.32 -2.28 -2.23 → 0.28 -2.24 -2.21", "Sn -3.22 -0.56 1.72 → -3.25 -0.56 1.72", "Sn 0.51 3.18 1.72 → 0.50 3.21 1.73"]}, "run_times": ["r²SCAN single point, in the DFT code, 2 runs (65 atoms): 10 to 11 s each on 16 vCPUs (AMD EPYC).", "HSE06 single point, in the DFT code, 2 runs (65 atoms): 54 to 62 s each on 16 vCPUs (AMD EPYC).", "RPA+ single point on r²SCAN's orbitals, in the DFT code, 2 runs (65 atoms): 1,007 to 1,011 s each on 32 vCPUs (AMD EPYC).", "RPA+ single point on HSE06's orbitals, in the DFT code, 2 runs (65 atoms): 1,348 to 1,383 s each on 32 vCPUs (AMD EPYC).", "CCSD(T) within RPA+ single point on HSE06's orbitals, in the DFT code, 2 runs (65 atoms): 2,717 to 2,977 s each on 32 vCPUs (AMD EPYC)."]}